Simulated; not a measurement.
{"formula": "LaAgSb2", "space_group": "P4/nmm", "property": "the elastic constants, and the bulk, shear and Young's moduli, in a hybrid", "method": {"name": "small strains in a hybrid, starting from the crystal as relaxed in PBE0", "program": "dft", "run_in": "PBE0", "as_run": ["There are no elastic constants in PBE0. A strained cell's energy doesn't fit a stress that is linear in the strain, as happens near an instability. That was in r²SCAN at PBE0's lattice, where the cells are first relaxed, so none was run in PBE0."], "in_general": "The crystal is strained slightly along each independent direction, in the hybrid that relaxed it and its own magnetic order. Each cell's atoms are relaxed on a coarse k-mesh, and r²SCAN's change of stress on a fine one corrects for that, except in a magnetic or correlated insulator, or where a strain nearly closes r²SCAN's gap. The moduli are Hill's means at 0 K. The DFT code relaxes the crystal and each strained cell's atoms, and gives the stresses. Our own scripts combine them and fit the constants."}, "structure": {"origin_choice": 2, "cell": {"a": 4.386, "c": 11.041}, "sites": [["La", "2c", 0.25, 0.25, 0.2613], ["Ag", "2a", 0.75, 0.25, 0], ["Sb", "2b", 0.75, 0.25, 0.5], ["Sb", "2c", 0.25, 0.25, 0.8303]], "relaxed_in": "PBE0", "starting_structure": "a calculated one from the Materials Project"}, "values": {"bulk_modulus_in_GPa": null, "shear_modulus_in_GPa": null, "Young's_modulus_in_GPa": null}, "notes_on_the_results": {"notes": ["There are no elastic constants in PBE0. A strained cell's energy doesn't fit a stress that is linear in the strain, as happens near an instability. That was in r²SCAN at PBE0's lattice, where the cells are first relaxed, so none was run in PBE0."]}, "run_times": {"this_calculation": ["r²SCAN relaxation in a fixed cell for the elastic constants, 5 runs (8 atoms, 1,536 k-points): from 47 s (3 steps) to 3.3 min (8 steps) on 16 vCPUs (AMD EPYC), summing to 9.0 min."]}}